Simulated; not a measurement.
{"property": "capture of carriers at a defect's level", "host": "α-quartz SiO₂", "formula": "SiO2", "space_group": "P3_221", "defect": "P on a site of Si next to an interstitial F", "symbol": "P_Si–F_i", "level": "(-1/-2)", "series": ["Capture at the levels of P_Si–F_i in α-quartz SiO₂", "Capture at the (-1/-2) level of P_Si in α-quartz SiO₂, alone and with a neighbouring defect", "Capture at the (-1/-2) level of F_i in α-quartz SiO₂, alone and with a neighbouring defect"], "method": "Every value is calculated by DFT, and not measured, in our plane-wave PAW DFT code. Each is under its method's name: the screened hybrid HSE06; DD-r²SCAN, which is r²SCAN with a share of 1/ε∞ = 0.417 of unscreened exact exchange; the middle-range hybrid HISS; or plain r²SCAN, whose gap is too narrow. The cell has 144 sites, on r²SCAN's lattice, with one mean-value k-point and smooth cutoffs centred on 510 eV (HSE06 and HISS) and 570 eV (DD-r²SCAN and r²SCAN). Each charge's start came from a search of many sites, shapes and spins in r²SCAN and HSE06, on an earlier build. HSE06 relaxed those starts. To find two states that a downhill path joins, one charge's structure is then given the other charge and relaxed. Each method relaxed both states at those spins, and followed each along the line through the minima, with closed shells kept unpolarised. Lower electronic states were searched for at both minima's structures, and not at the other points. The points take a looser SCF tolerance than the default, which moved a test's energy by under 0.2 meV. Where the carrier leaves its orbital on the defect, the difference of the two curves is extended as a straight line. Levels have Kumagai and Oba's correction (Phys. Rev. B 89, 195205), and count from that method's own band edges. The ions beyond the cell are added, as a second vibration that a point charge displaces, to the relaxation energies, Huang–Rhys factors, light, barriers and cross-sections. Cross-sections follow Alkauskas, Yan and Van de Walle (Phys. Rev. B 90, 075202), on each method's anharmonic curves. All take HSE06's electron–phonon coupling with the bands within 26 meV of the edge, uncorrected for the cell's charge, and a point charge's Sommerfeld factor at HSE06's harmonic mean mass. That analysis is by our own code. There is no spin–orbit coupling, dispersion term, vibrational entropy or narrowing of the gap by vibrations.", "lab_check": {"result": "This kind missed most of the marks that were set before it was compared with measurements. Only its levels passed. The figures are HSE06's, mostly for Si, Ge and GaN, and no gate oxide or silicon nitride was checked.", "levels": "Passed in HSE06 and DD-r²SCAN, and missed in the other two. 55 of 57 were found, and missed by 0.13 eV on average (10% of the gap), and by up to 0.67. DD-r²SCAN's missed by 0.13, HISS's by 0.18 and r²SCAN's by 0.28. Differences within a host missed by 0.14 eV, which is 90% of their mean size, though those over 0.2 eV had the right sign in 93% of pairs. The only three in oxides (Ga₂O₃ and ZnO) were all about 0.4 eV too shallow (34 to 71% of their depth). HSE06's gaps of GaN and AlN are 8% too narrow, and the other hybrids' 5 to 16% too wide. Oxides' gaps may be further off.", "relaxation_energies": "Missed. 20 were too large by 0.17 eV on average (53% of the measured mean), as an offset and not a factor, and the other hybrids' were larger still. In GaN about 0.07 eV of that comes from how the measured ones are defined. Changes within a host were good to 28%, and those over 0.1 eV had the right sign in 96% of pairs. Ten phonon energies were 37% too low, largely as they leave out the ions beyond the cell.", "light": "Missed. All 16 energies were too low, by 0.45 eV on average (17%; DD-r²SCAN's missed by 12% and HISS's by 11%) and by up to 1.3 in ZnO, though changes over 0.2 eV within a host all had the right sign. Ten widths in GaN were within 11% on average, but their order was unreliable.", "cross_sections": "Missed badly. 30 of 44 got a value. The 16 that release under three times their relaxation energy were off by a median factor of 10, and by up to 10⁵. The other 14 were off by a median factor of about 6,000, and by up to 10¹⁰ or more, nearly all too low, as were all 7 at attractive centres.", "barriers": "Missed. The cross-sections' own had a value for only 11, which missed by 0.02 eV on average, or as much as their size. Of the 16 classical barriers on the curves, 8 were under 0.1 eV, and the rest were 0.12 to 2.3 eV. So a high barrier or a small cross-section here doesn't show that the real capture is slow."}, "known_error": "A random sample, of 69 levels of 25 defects, was repeated in HSE06 in a cell about twice as large, at one k-point. In gaps over 2 eV the levels moved by 0.3% of the gap on average, the relaxation energies by 1.5% of their mean and the barriers by 5% of theirs. In narrower gaps those were 1.3%, 7% and 27%, the last mostly in a few cases. Cross-sections typically moved under twofold, but at worst by over 10⁵ (in Ge). By the later, fuller set of those repeats, about one in nine distances between the minima, and one in seven Huang–Rhys factors, moved by 10% or more. Searching 26 crossings in all coordinates changed their barriers by about 20% of their mean, and lowered 5 by over 0.1 eV. In a small cell, VASP's HSE06 repeated 172 sums of the two relaxation energies to 0.3% of their mean in the wider gaps, and to 0.5% in the narrower. In one more it ended in another electronic state, and was 55% higher. A barrier that rests on an extended curve is rough. Searching 61 defects again, with three times the random moves, found a lower state at 7 of their 183 stable charges (4%).", "definitions": "Q is the mass-weighted distance along the straight line from the higher charge's minimum (x = 0) to the lower's (x = 1). A charge's relaxation energy is its energy at the other's structure above its own minimum. Its phonon energy is from the cell's curvature along Q about that minimum, and its Huang–Rhys factor counts the phonons in its relaxation. A barrier on the curves is the least classical energy at which the two states meet, with the carrier at its band's edge. Tunnelling or a crossing off the line can make a real activation energy far lower, and a repulsive centre's field adds to it. Marcus's is (released − λ)²/4λ, for the mean relaxation energy λ, where the two are within twofold. A capture is inverted if it releases more than the final charge's relaxation energy. Light's energies are vertical ones, between the level and that band's edge. They're given where they lie in the gap and both charges keep the carrier on the defect, and don't show that it glows. A width is at half height, for a Gaussian. It takes one vibration along the line for all those in the cell, and so is narrower than they would give wherever soft and stiff ones both take part. A cross-section is for direct capture by many phonons alone, into one final structure, and is the coefficient over √(3kT/m), with the density-of-states mass. It leaves out capture through excited or hydrogen-like states, other vibrations, Auger capture and light, so a real one can be far larger. The carrier is taken to be in its band, though many oxides trap holes by themselves. A host's atom between the sites, with an empty site beside it, has sometimes just swung aside by about 1 Å, with its bonds whole. A small v is a vacancy.", "notes_with_values_in_HSE06_unless_they_name_another_method": ["Some of these results are doubtful; see the notes after them."], "band_gap_eV": {"HSE06": 7.82, "DD-r²SCAN": 10.58, "HISS": 8.97, "r²SCAN": 6.61}, "level_above_valence_band_eV": {"HSE06": 5.94, "DD-r²SCAN": 7.88, "HISS": 6.78, "r²SCAN": 5.14}, "distance_between_the_minima_u½Å": {"HSE06": 7.11, "DD-r²SCAN": 7.48, "HISS": 7.29, "r²SCAN": 6.98}, "longest_move_of_an_atom_Å": {"HSE06": 1.22, "DD-r²SCAN": 1.28, "HISS": 1.25, "r²SCAN": 1.2}, "part_of_each_relaxation_energy_from_ions_beyond_the_cell_eV": 0.33, "states": [{"charge": -1, "net_spin_μB": 1, "structure_in_HSE06": "One O lies between the sites, with 1 P at 1.62 Å and 1 Si at 1.70 Å. One F lies between the sites, with 1 Si at 1.68 Å. One P lies on a 4-fold site of Si, with 4 O at 1.60 to 1.74 Å. A 2-fold site of O is empty, 1.23 Å from the O, 1.24 Å from the F and 1.57 Å from the P.", "relaxation_energy_eV": {"HSE06": 3.25, "DD-r²SCAN": 3.61, "HISS": 3.53, "r²SCAN": 3.03}, "phonon_energy_meV": {"HSE06": 48, "DD-r²SCAN": 51, "HISS": 51, "r²SCAN": 46}, "Huang_Rhys_factor": {"HSE06": 63.0, "DD-r²SCAN": 67.0, "HISS": 66.0, "r²SCAN": 61.0}}, {"charge": -2, "net_spin_μB": 0, "structure_in_HSE06": "One O lies between the sites, with 2 Si at 1.61 to 1.82 Å. One O lies between the sites, with 1 P at 1.59 Å and 1 Si at 1.69 Å. One F lies between the sites, with 1 Si at 1.68 Å. One P lies on a 4-fold site of Si, with 3 O at 1.59 to 1.64 Å. A 2-fold site of O is empty, 3.97 Å from the O, 1.18 Å from the O and 1.28 Å from the F. A 2-fold site of O is empty, 1.44 Å from the O, 3.16 Å from the O and 3.28 Å from the F. The two empty sites are 2.62 Å apart. Of the host's other atoms, these have drawn together: Si–Si from 3.06 to 2.50 Å.", "relaxation_energy_eV": {"HSE06": 2.71, "DD-r²SCAN": 2.99, "HISS": 2.95, "r²SCAN": 2.47}, "phonon_energy_meV": {"HSE06": 54, "DD-r²SCAN": 55, "HISS": 55, "r²SCAN": 52}, "Huang_Rhys_factor": {"HSE06": 47.0, "DD-r²SCAN": 51.0, "HISS": 50.0, "r²SCAN": 44.0}}], "electron_capture": {"reaction": "P_Si–F_i(-1) + e⁻ → P_Si–F_i(-2)", "centre": "repulsive", "energy_released_eV": {"HSE06": 1.88, "DD-r²SCAN": 2.7, "HISS": 2.2, "r²SCAN": 1.47}, "barrier_on_the_curves_eV": {"DD-r²SCAN": 0.02}, "Marcus's_barrier_eV": {"HSE06": 0.1, "DD-r²SCAN": 0.03, "HISS": 0.08, "r²SCAN": 0.15}, "absorbed_light_that_frees_the_carrier_eV": {"HSE06": 5.13, "DD-r²SCAN": 6.31, "HISS": 5.73, "r²SCAN": 4.5}, "doubts_on_the_cross_section": "With the coupling at P_Si–F_i(-1) instead, HSE06 gives 4.2e-20 cm². A point charge overstates the repulsion of so heavy or weakly screened a carrier.", "direct_multiphonon_cross_section_at_300_K_cm²": {"HSE06": 2.9e-21, "DD-r²SCAN": 2.1e-19, "HISS": 9.7e-21, "r²SCAN": 9.1e-23}, "its_range_among_the_hybrids_in_decades": 1.9, "in_HSE06": {"coupling_eV_per_u½Å": 0.011, "coupling_taken_at": "P_Si–F_i(-2)", "Sommerfeld_factor_at_300_K": 3.5e-05, "coefficient_at_300_K_cm³_per_s": 4.8e-14, "cross_section_cm²": {"150 K": 2.5e-23, "450 K": 3.3e-20}, "its_activation_energy_near_300_K_eV": 0.17}}, "hole_capture": {"reaction": "P_Si–F_i(-2) + h⁺ → P_Si–F_i(-1)", "centre": "attractive", "energy_released_eV": {"HSE06": 5.94, "DD-r²SCAN": 7.88, "HISS": 6.78, "r²SCAN": 5.14}, "barrier_on_the_curves_eV": {"HSE06": "over 2.5", "DD-r²SCAN": "over 2.5", "HISS": "over 2.5", "r²SCAN": "over 2.5"}, "Marcus's_barrier_eV": {"HSE06": 0.74, "DD-r²SCAN": 1.59, "HISS": 0.96, "r²SCAN": 0.52}, "emitted_light_eV": {"HSE06": 2.69, "DD-r²SCAN": 4.27, "HISS": 3.24, "r²SCAN": 2.11}, "its_width_at_0_K_eV": {"HSE06": 0.52, "DD-r²SCAN": 0.51, "HISS": 0.52, "r²SCAN": 0.52}, "doubts_on_the_cross_section": "An attractive centre often captures much faster through its hydrogen-like states.", "direct_multiphonon_cross_section_at_300_K_cm²": {"HSE06": "under 1e-24", "DD-r²SCAN": "under 1e-24", "HISS": "under 1e-24", "r²SCAN": 2.9e-21}, "in_HSE06": {"coupling_eV_per_u½Å": 0.015, "coupling_taken_at": "P_Si–F_i(-1)", "Sommerfeld_factor_at_300_K": 130.0}}, "agreement_between_methods": {"the_level_lies": {"in the gap's upper half": "HSE06, DD-r²SCAN, HISS and r²SCAN"}, "the_lower_barrier_on_the_curves_is": {"the electron's": "HSE06, DD-r²SCAN, HISS and r²SCAN"}, "the_electron's_capture_is": {"not inverted": "HSE06, DD-r²SCAN, HISS and r²SCAN"}, "the_hole's_capture_is": {"inverted": "HSE06, DD-r²SCAN, HISS and r²SCAN"}, "range_of_λ_among_the_hybrids_as_percent_of_its_mean": 10}, "atoms_in_HSE06": {"orbital_that_takes_the_carrier": "By Löwdin's projections at x = 0.5 and one k-point, which can make like atoms differ, it has 44% on P1 (mostly s), 29% on O4 (mostly p) and 11% on O1 (mostly p), and 0% on the half of the atoms that is furthest from the defect.", "bonds_and_near_distances_that_change_most_Å_from_-1_to_-2": ["O4–Si3 3.305 → 1.819", "O4–P1 1.742 → 2.933", "O1–O4 3.32 → 4.48", "Si2–Si3 3.021 → 2.500", "O5–Si3 1.613 → 1.732", "O7–Si3 1.610 → 1.725", "O6–Si3 1.609 → 1.681"], "columns": "atom | place at x = 0, in Å from the defect's middle | move to x = 1, in Å | moments at x = 0 and 1, in μB | Bader charges likewise", "nearest_atoms": ["F1 | -0.08 0.58 -1.39 | -0.02 0.00 -0.04 | 0.03 0.00 | -0.89 -0.89", "P1 | 0.86 -0.43 0.93 | -0.01 -0.01 0.02 | 0.48 0.00 | 3.05 2.39", "O1 | -0.74 -0.28 0.69 | 0.03 0.04 -0.02 | 0.17 0.00 | -1.57 -1.62", "Si1 | -1.51 -0.09 -0.81 | 0.00 0.00 0.00 | 0.01 0.00 | 3.36 3.36", "O2 | 0.81 -1.74 1.84 | -0.08 -0.04 0.04 | 0.03 0.00 | -1.63 -1.63", "O3 | 0.99 0.73 2.03 | 0.00 -0.07 0.12 | 0.02 0.00 | -1.63 -1.63", "O4 | 2.56 -0.56 0.61 | 1.21 0.18 0.12 | 0.19 0.00 | -1.56 -1.65", "Si2 | 3.34 -0.15 -0.75 | 0.38 0.10 -0.09 | 0.02 0.00 | 3.33 3.31", "O5 | 4.89 0.05 -0.30 | 0.46 0.09 -0.55 | 0.01 0.00 | -1.68 -1.66", "O6 | 5.35 -1.77 1.60 | 0.21 0.00 0.08 | 0.00 0.00 | -1.68 -1.66", "Si3 | 5.85 -0.41 0.91 | -0.27 0.06 -0.11 | 0.00 0.00 | 3.35 3.33", "O7 | 7.33 -0.61 0.30 | -0.06 0.11 0.15 | 0.00 0.00 | -1.68 -1.66"]}, "curves_in_HSE06": {"columns": "x | Q in u½Å | the cell's energy in eV above its own minimum, of P_Si–F_i(-1) | of P_Si–F_i(-2). Brackets mark a point that the curve leaves out, as one charge's electrons are changing their state there or before it, and a dash one that wasn't obtained.", "points": ["-0.33 | -2.35 | 2.666 | (5.945)", "-0.26 | -1.88 | 1.457 | (4.694)", "-0.19 | -1.36 | 0.645 | (3.751)", "-0.12 | -0.88 | 0.233 | 3.140", "0.00 | 0.00 | 0.000 | 2.375", "0.10 | 0.71 | 0.101 | 1.922", "0.20 | 1.42 | 0.343 | 1.567", "0.30 | 2.13 | 0.666 | 1.291", "0.40 | 2.85 | 1.030 | 1.073", "0.50 | 3.56 | 1.407 | 0.886", "0.60 | 4.27 | 1.774 | 0.703", "0.70 | 4.98 | 2.110 | 0.504", "0.80 | 5.69 | 2.398 | 0.292", "0.90 | 6.40 | 2.646 | 0.097", "1.00 | 7.11 | 2.915 | 0.000", "1.13 | 8.04 | 3.594 | 0.330", "1.17 | 8.31 | 3.969 | 0.627", "1.23 | 8.76 | 4.912 | 1.463", "1.29 | 9.14 | 6.207 | 2.682"]}, "host_crystal": {"primitive_cell_Å": ["4.9192 0.0000 0.0000", "-2.4596 4.2602 0.0000", "0.0000 0.0000 5.4160"], "supercell_matrix": [[-2, 1, 0], [-2, -3, 0], [2, 1, 2]], "nearest_image_Å": 13, "means_over_directions_in_r²SCAN": {"optical_permittivity": 2.4, "static_permittivity": 4.5, "mean_longitudinal_optical_phonon_meV": 124}, "masses_of_one_band_and_valley_in_HSE06": {"electron": {"density_of_states": 0.49, "harmonic_mean": 0.49}, "hole": {"density_of_states": 4.2, "harmonic_mean": 3.0}}}, "notes_on_the_results": {"notes_with_values_in_HSE06_unless_they_name_another_method": ["P_Si–F_i(-1) is never the lowest charge (a negative U), by at least 0.59 eV: 0 and -2 are equal at 6.53 eV from the valence band's edge.", "In the search for starts this pair at -2 lay above its separated parts at every Fermi level, so there it isn't bound, and would last only while they can't move.", "In HSE06, HISS and r²SCAN the bound on the hole's barrier holds only on this straight line. Two parabolas with the mean relaxation energy would cross at under half that height, so a bent path may be far lower.", "In HSE06, DD-r²SCAN, HISS and r²SCAN an atom moves by over 0.6 Å, so one straight vibration describes the change only roughly.", "A level that involves a strongly relaxed state can depend on the cell. "]}, "run_times": ["HSE06 relaxation and search for lower electronic states in our DFT code, 3 runs (145 atoms): 26 to 28 s each on one H100.", "HSE06 in our DFT code: both charges' relaxations, the points of both curves, and the searches for lower electronic states (145 atoms): 226 s on one H100.", "HSE06 relaxation of the perfect supercell, and band edges in the primitive cell, in our DFT code (144 atoms): 15 s on one H200.", "HSE06 electron–phonon couplings with the band edges in our DFT code (145 atoms): 115 s on one H100.", "DD-r²SCAN in our DFT code: both charges' relaxations, the points of both curves, and the searches for lower electronic states (145 atoms): 426 s on one H100.", "DD-r²SCAN relaxation of the perfect supercell, and band edges in the primitive cell, in our DFT code (144 atoms): 16 s on one H200.", "HISS in our DFT code: both charges' relaxations, the points of both curves, and the searches for lower electronic states (145 atoms): 280 s on one H100.", "HISS relaxation of the perfect supercell, and band edges in the primitive cell, in our DFT code (144 atoms): 24 s on one H200.", "r²SCAN in our DFT code: both charges' relaxations, the points of both curves, and the searches for lower electronic states (145 atoms): 922 s on 32 vCPUs (AMD EPYC 9755).", "r²SCAN relaxation of the perfect supercell, and band edges in the primitive cell, in our DFT code (144 atoms): 10 s on 32 vCPUs (AMD EPYC)."]}